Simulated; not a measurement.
{"formula": "Mg2Au3Ga", "space_group": "P-3m1", "property": "plasma frequency and Fermi velocity", "method": {"name": "r²SCAN", "program": "The DFT code and BoltzTraP2 26.3.1", "known_error": "In our tests on 28 metals, its plasma frequencies missed the measured ones by 13% in the median and were mostly too high, most of all in the magnets Fe and FeSn, at 1.7 and 2.6 times the measured."}, "notes": ["BoltzTraP2 interpolated the bands from 2114 irreducible k-points. The sums over the Fermi surface are at 300 K, without spin–orbit coupling. The plasma frequency is Drude's, unscreened. All electrons are taken to have one mean free path λ, which isn't calculated. Correlations that make electrons heavier are left out."], "structure": {"cell": {"a": 4.586, "c": 11.311}, "sites": [["Mg", "1a", 0, 0, 0], ["Mg", "1b", 0, 0, 0.5], ["Mg", "2d", "1/3", "2/3", 0.1647], ["Au", "2c", 0, 0, 0.2488], ["Au", "2d", "1/3", "2/3", 0.4122], ["Au", "2d", "1/3", "2/3", 0.9134], ["Ga", "2d", "1/3", "2/3", 0.6645]], "relaxed_in": "r²SCAN", "starting_structure": "a calculated one from the Alexandria database"}, "values": {"plasma_frequency_eV": 6.85, "rms_fermi_velocity_1e5_m_per_s": 10.9, "resistivity_times_mean_free_path_1e-16_ohm_m2": 11.9, "lowest_plasma_frequency_eV": 6.18, "highest_plasma_frequency_eV": 7.16, "resistivity_times_mean_free_path_along_best_axis_1e-16_ohm_m2": 11.0, "resistivity_times_mean_free_path_along_worst_axis_1e-16_ohm_m2": 14.2}, "ground_state": {"method": "r²SCAN", "program": "dft", "energy_above_hull_meV_per_atom": 47, "magnetic_order": "none"}, "notes_on_the_results": {"notes": ["The plasma frequency is 7.16 eV in the ab plane and 6.18 along c, with a root mean square of 6.85. On their own k-mesh, these sums have 0.26 states per eV and atom at the Fermi level.", "The resistivity times λ is 11.0 × 10⁻¹⁶ Ω m² in the ab plane and 14.2 along c, with a harmonic mean of 11.9."]}, "run_times": {"this_property": ["r²SCAN single point with band energies (12 atoms, 243 k-points, bands at 50 k-points): 19 s on 4 vCPUs (AMD EPYC).", "r²SCAN single point with band energies, 10 runs (12 atoms, 243 k-points): from 11 s (bands at 119 k-points) to 28 s (bands at 846 k-points) on 16 vCPUs (AMD EPYC), summing to 3.6 min.", "BoltzTraP2, band interpolation and Boltzmann transport, 5 runs (12 atoms, 8 bands): from 12 s (50 irreducible k-points) to 39 s (2,114 irreducible k-points) on 4 vCPUs (AMD EPYC), summing to 98 s.", "Together these used 65 vCPU-minutes."]}}